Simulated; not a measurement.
{"material": "amorphous La₂O₃", "defect": "V in place of La", "method": "These results are calculated by density functional theory, in the hybrid HSE06 unless a key names another functional. The film is modelled by 6 periodic cells, with no surface, which were chosen from 9 for a low energy and a wide gap. First the learned potential PET-MAD-S 1.6 quenched them from the melt at about 400 K/ps, with springs to keep hot anions from pairing. r²SCAN then aged each by keeping whichever of over 100 local disturbances lowered it, and r²SCAN+rVV10 relaxed it to zero stress. Plain r²SCAN then relaxed its atoms once more. Each site is a random La atom of a cell. The film only relaxes about the defect, and isn't melted or annealed with it, so an impurity that was there during growth may be bonded otherwise. Our plane-wave PAW DFT code relaxed each charge at fixed volume and spin, first in r²SCAN (500 eV) from distorted starts and from the neighbouring charges' structures, and then in HSE06 (450 eV) from the best of those, at Γ. Spin–orbit coupling and zero-point motion are left out. Charged cells have Kumagai and Oba's correction, and vertical levels that of Gake et al., both in our own code, with the film's dielectric constants from perturbation theory in r²SCAN, at Γ in one to three of its cells.", "known_error": "In our tests, mostly on vacancies, H and main-group guests in oxides and nitrides, a site's thermodynamic level in HSE06 moved by 0.05 eV in VASP at the same structures (root mean square), by 0.2 in a cell four times as large, and by 0.2 with 60% more starts, which moved a mean of six sites by 0.1. Most hardly moved, and a few by 1 eV or more. Those starts moved HSE06's vertical levels by 0.4 eV, and formation energies in both HSE06 and r²SCAN by 0.2, apart from two sites in Si₃N₄. Where we compared them, HSE06's gaps of such cells lay from about 1.5 eV under measured ones (SiO₂ and AlN) to about 1 over (Nb₂O₅), so whether a level near an edge is in a real film's gap isn't settled.", "check_against_measurements": "In HSE06, eleven vertical levels in amorphous oxides were 0.9 eV from measured absorption, photoemission and detrapping energies (root mean square), which misses our bar of 0.6, though an absorption also has the attraction that these leave out. The error in a change was 1.2 eV, against 2.1 for predicting none. HSE06's thermodynamic levels in two silicate glasses failed against redox potentials in melts: under 80% of pairs were in order, and changes were worse than predicting none. A melt compensates each charge and these cells don't, and the errors follow the defect's charge, by about 1 eV for each unit.", "definitions": "A level is the Fermi level at which two relaxed charges are equal in energy, whatever barrier lies between them. A vertical level keeps the atoms of its first charge, and has no attraction between electron and hole. Each method's edges are its own highest filled and lowest empty levels of the same cell with nothing added. They can be tail states, and they and the film's own traps can lie on the miscoordinated atoms that a fast quench leaves. U is the level at which a charge gains an electron less that at which it loses one. It is given only at sites where every carrier is on or beside the defect, and the spin on the V changes in both steps with no bond between anions made or broken, so its mean needn't be the difference of the mean levels. A carrier counts as spread if under about half of it lies in a sphere of 15 atoms' volume. So small a cell can't hold a shallow, hydrogen-like state. A state with no unpaired electron is spin-restricted. Each method has its own state of each charge, which is the lowest that it found, except that one with a spread carrier has to be 0.7 eV lower to count, and one with a carrier trapped elsewhere 0.5 eV. Charges that weren't tried can be lower, as the film itself can trap further carriers. A bond is any contact within 0.45 Å of the covalent radii's sum that no third atom bridges at over 80°. Formation energies have the Fermi level at the method's own valence edge, and exchange atoms with bcc V and double hcp La. They leave out what the glass itself gained, where undoing the defect shows a gain. If the V held all the change, its formal valence would be the charge plus 3. An atom's spin or share is that in its Voronoi cell.", "charges_tried": ["+2", "+1", "0", "−1"], "site": "6 of 6", "place_angstrom": [1.31, 6.09, 0.81], "bonds_of_the_La_that_was_there_in_r2scan": "O at 2.38, O at 2.41, O at 2.41, O at 2.44, O at 2.46, O at 2.51 Å", "the_host_cells_atoms_by_number_of_bonds_in_r2scan": {"La": {"5": 3, "6": 23, "7": 14, "8": 2}, "O": {"3": 3, "4": 44, "5": 16}}, "structure_before_relaxing_made_from_the_r2scan_host": {"lattice_angstrom": [[11.763, 0.133, 0.508], [0.148, 12.619, -0.641], [0.507, -0.644, 12.442]], "positions_angstrom": {"La1": [4.9, 6.65, 0.11], "La2": [3.25, 6.05, 3.95], "La3": [11.26, 0.66, 9.32], "La4": [10.27, 8.8, 2.62], "La5": [2.39, 3.33, 6.77], "La6": [8.41, 4.09, 10.87], "La7": [2.24, -0.14, 11.68], "La8": [8.56, 5.63, 2.0], "La9": [11.44, 1.19, 5.77], "La10": [11.15, 10.33, 11.17], "La11": [7.39, 9.09, 0.15], "La12": [10.57, 4.49, 8.13], "La13": [5.77, 4.69, 7.75], "La14": [5.37, 11.52, 13.13], "La15": [9.02, 0.75, 11.76], "La16": [5.88, 3.0, 1.33], "La17": [10.83, 2.67, 1.48], "La18": [8.22, 11.24, 5.18], "La19": [4.63, 0.29, 8.05], "La20": [3.09, 0.0, 4.68], "La21": [10.42, 10.08, 7.62], "La22": [5.29, 2.91, 4.64], "La23": [7.67, 7.21, 9.2], "La24": [2.41, 2.78, 2.23], "La25": [2.46, 9.59, 0.31], "La26": [1.73, 9.49, 4.25], "La27": [8.2, 12.56, 1.99], "La28": [4.46, 2.84, 10.71], "La29": [0.79, 7.15, 7.1], "La30": [11.17, 6.83, 11.3], "La31": [8.42, 7.64, 5.76], "La32": [1.03, 3.37, 10.28], "La33": [7.15, 10.84, 9.11], "La34": [8.69, 2.94, 4.54], "La35": [11.38, 5.59, 4.7], "La36": [5.13, 8.79, 6.54], "La37": [3.19, 6.36, 9.71], "La38": [11.7, 11.97, 2.15], "La39": [7.97, 1.79, 7.76], "La40": [2.54, 10.24, 7.99], "La41": [5.28, 9.07, 2.79], "O42": [1.47, 4.91, 2.9], "O43": [10.33, 1.34, 3.71], "O44": [7.55, 0.8, 4.77], "O45": [3.27, 7.17, 1.8], "O46": [4.41, 1.22, 3.04], "O47": [1.11, 7.24, 4.57], "O48": [9.79, 9.48, 5.41], "O49": [9.73, 9.42, 0.28], "O50": [0.74, 4.85, 6.16], "O51": [6.69, 0.79, 0.65], "O52": [1.86, 7.25, 11.5], "O53": [3.02, 7.94, 7.86], "O54": [6.02, 2.31, 9.01], "O55": [9.95, 2.95, 6.5], "O56": [3.56, 10.74, 2.41], "O57": [0.97, 1.09, 1.41], "O58": [6.95, 3.37, 6.25], "O59": [11.13, 8.57, 9.47], "O60": [6.77, 7.31, 1.73], "O61": [8.06, 9.31, 7.71], "O62": [3.36, 11.28, 6.01], "O63": [6.32, 3.8, 12.03], "O64": [1.75, 2.03, 4.67], "O65": [10.68, 6.77, 1.2], "O66": [4.11, 1.57, 6.24], "O67": [8.5, 3.43, 0.53], "O68": [10.13, 4.22, 3.13], "O69": [8.18, 4.81, 8.68], "O70": [12.67, 11.51, 9.62], "O71": [6.72, 9.39, 4.86], "O72": [3.74, 2.07, 0.28], "O73": [3.93, 10.87, 11.56], "O74": [0.88, 9.51, 6.49], "O75": [3.46, 4.86, 11.63], "O76": [0.66, 9.4, 2.09], "O77": [10.22, 12.44, 6.68], "O78": [3.91, 8.33, 4.59], "O79": [7.13, 3.88, 3.13], "O80": [4.99, 10.53, 8.24], "O81": [4.28, 4.15, 2.76], "O82": [9.38, 6.87, 3.82], "O83": [7.45, 9.13, 10.51], "O84": [1.0, 11.84, 3.81], "O85": [10.2, 6.61, 6.96], "O86": [9.74, 0.25, 0.97], "O87": [6.65, 10.83, 1.75], "O88": [8.63, 6.46, 11.32], "O89": [9.62, 11.54, 9.63], "O90": [4.85, 8.98, 0.29], "O91": [0.86, 3.81, 0.19], "O92": [3.5, 4.12, 8.79], "O93": [6.42, 6.92, 7.04], "O94": [0.72, 11.12, -0.45], "O95": [9.54, 11.03, 2.99], "O96": [9.22, 2.01, 9.71], "O97": [11.63, 1.48, 11.48], "O98": [3.16, 1.04, 9.76], "O99": [0.98, 5.73, 9.03], "O100": [10.74, 4.51, 10.67], "O101": [6.94, -0.33, 7.74], "O102": [5.66, 6.17, 9.94], "O103": [4.16, 4.63, 5.79], "O104": [12.28, 2.61, 8.56], "V105": [1.31, 6.09, 0.81]}}, "gap_in_hse06_ev": 4.62, "gap_in_r2scan_ev": 3.64, "levels": [{"charges": "+2/+1", "above_valence_edge_in_hse06_ev": 2.58, "below_conduction_edge_in_hse06_ev": 2.04, "above_valence_edge_in_r2scan_ev": 2.21}, {"charges": "+1/0", "above_valence_edge_in_hse06_ev": 3.52, "below_conduction_edge_in_hse06_ev": 1.1, "above_valence_edge_in_r2scan_ev": 3.01}, {"charges": "0/−1", "above_valence_edge_in_hse06_ev": 3.88, "below_conduction_edge_in_hse06_ev": 0.75, "above_valence_edge_in_r2scan_ev": 3.35}], "vertical_levels": [{"from_charge": "+2", "to_charge": "+1", "above_valence_edge_in_hse06_ev": 3.71, "below_conduction_edge_in_hse06_ev": 0.92}, {"from_charge": "+1", "to_charge": "+2", "above_valence_edge_in_hse06_ev": 1.46, "below_conduction_edge_in_hse06_ev": 3.16}, {"from_charge": "0", "to_charge": "+1", "above_valence_edge_in_hse06_ev": 1.95, "below_conduction_edge_in_hse06_ev": 2.67}, {"from_charge": "−1", "to_charge": "0", "above_valence_edge_in_hse06_ev": 2.24, "below_conduction_edge_in_hse06_ev": 2.39}], "u_by_charge_in_hse06_ev": {"+1": 0.94, "0": 0.35}, "states_in_hse06": [{"charge": "+2", "unpaired_electrons": 0, "lowest_of_the_charges_tried_at_fermi_levels": "below 2.58 eV", "formation_energy_in_r2scan_ev": -2.57, "correction_included_in_hse06_ev": -0.13, "bonds_of_the_added_V": "O at 1.68, O at 1.73, O at 1.81, O at 1.91, O at 1.94 Å", "unpaired_electrons_tried_in_either_method": [0], "starts": {"HSE06": 1, "r²SCAN": 9}, "largest_force_ev_per_angstrom": 0.023, "relaxed_positions_of_atoms_that_moved_over_0.15_angstrom": {"La1": [5.06, 6.69, -0.05], "La2": [3.24, 5.79, 3.97], "La3": [11.29, 0.8, 9.48], "La4": [10.64, 8.73, 3.03], "La6": [8.61, 4.24, 11.03], "La8": [8.19, 5.54, 2.28], "La9": [11.56, 1.42, 5.85], "La10": [10.88, 10.44, 11.18], "La11": [7.64, 9.08, 0.4], "La13": [5.98, 4.78, 7.67], "La14": [5.39, 11.37, 13.24], "La15": [8.5, 0.81, 11.57], "La16": [5.72, 3.03, 1.36], "La17": [10.64, 2.67, 1.36], "La18": [7.89, 11.05, 4.74], "La19": [4.46, -0.29, 7.93], "La21": [10.45, 10.35, 7.46], "La22": [5.37, 2.63, 4.77], "La23": [7.53, 7.33, 9.44], "La28": [4.77, 2.23, 10.53], "La29": [0.8, 7.11, 6.7], "La30": [11.8, 7.04, 11.28], "La31": [8.45, 7.67, 5.93], "La32": [1.12, 3.55, 10.3], "La35": [11.31, 5.49, 4.53], "La36": [4.87, 8.72, 6.46], "La37": [3.26, 6.23, 9.4], "La39": [7.98, 1.25, 7.92], "La40": [2.09, 9.61, 8.73], "O42": [1.42, 4.99, 2.58], "O43": [10.16, 1.3, 3.61], "O44": [7.36, 0.85, 4.6], "O45": [2.84, 6.53, 1.11], "O47": [0.43, 7.66, 4.22], "O48": [9.63, 9.63, 5.37], "O49": [9.92, 9.04, 0.13], "O50": [1.57, 5.22, 5.47], "O51": [6.56, 0.86, 0.85], "O52": [2.26, 8.07, 10.51], "O53": [3.01, 7.7, 7.61], "O54": [6.56, 0.79, 9.85], "O55": [10.44, 3.54, 5.99], "O57": [0.83, 1.2, 1.36], "O58": [7.1, 3.05, 6.61], "O59": [11.59, 8.71, 9.58], "O60": [6.47, 7.16, 1.87], "O61": [8.42, 9.12, 7.95], "O62": [3.7, 10.93, 5.69], "O63": [6.28, 3.69, 11.88], "O65": [11.73, 6.86, 1.52], "O66": [4.09, 1.42, 6.34], "O68": [9.97, 4.21, 3.03], "O69": [8.25, 5.13, 8.86], "O70": [12.51, 11.55, 9.73], "O71": [6.66, 9.14, 4.86], "O72": [3.65, 2.24, 0.22], "O73": [3.81, 10.87, 11.73], "O75": [1.99, 5.41, 11.37], "O76": [0.83, 9.67, 2.08], "O77": [10.25, 12.79, 6.74], "O78": [3.71, 8.08, 4.38], "O79": [7.06, 3.85, 3.3], "O80": [4.96, 10.18, 8.3], "O81": [4.25, 4.0, 2.89], "O83": [7.77, 9.37, 10.86], "O84": [0.99, 11.96, 3.92], "O85": [10.38, 6.39, 6.8], "O86": [9.5, 0.44, 0.67], "O87": [6.72, 10.79, 2.0], "O88": [7.94, 6.42, 11.62], "O89": [9.49, 11.73, 9.46], "O90": [4.73, 8.92, 0.46], "O91": [0.94, 4.05, 0.33], "O92": [3.87, 3.87, 8.89], "O94": [0.52, 11.16, -0.49], "O95": [9.62, 10.89, 2.71], "O96": [9.28, 2.24, 9.66], "O97": [11.93, 1.7, 11.51], "O98": [3.27, 0.71, 9.73], "O99": [1.1, 5.33, 8.39], "O100": [10.87, 4.87, 10.8], "O101": [6.93, -0.77, 7.45], "O102": [5.5, 6.32, 9.98], "O103": [4.44, 4.51, 5.85], "O104": [12.22, 2.52, 8.2], "V105": [1.32, 5.74, 0.83]}}, {"charge": "+1", "unpaired_electrons": 1, "carriers": "on or beside the defect", "lowest_of_the_charges_tried_at_fermi_levels": "above 2.58 eV and below 3.52 eV", "formation_energy_in_r2scan_ev": -0.36, "correction_included_in_hse06_ev": -0.12, "bonds_of_the_added_V": "O at 1.72, O at 1.87, O at 1.89, O at 1.96, O at 1.99 Å", "atoms_with_most_spin": [{"atom": "V105", "spin": 0.95}], "other_minima": [{"uncorrected_energy_over_this_in_hse06_ev": 0.05, "unpaired_electrons": 1}], "unpaired_electrons_tried_in_either_method": [1], "starts": {"HSE06": 3, "r²SCAN": 13}, "largest_force_ev_per_angstrom": 0.021, "relaxed_positions_of_atoms_that_moved_over_0.15_angstrom": {"La1": [4.99, 6.69, -0.01], "La2": [3.22, 5.82, 3.85], "La3": [11.3, 0.8, 9.44], "La4": [10.65, 8.72, 2.99], "La5": [2.46, 3.49, 6.77], "La6": [8.59, 4.25, 11.02], "La8": [8.19, 5.55, 2.27], "La9": [11.58, 1.43, 5.84], "La10": [10.87, 10.44, 11.18], "La11": [7.6, 9.08, 0.4], "La13": [5.98, 4.78, 7.65], "La14": [5.41, 11.35, 13.22], "La15": [8.54, 0.83, 11.56], "La16": [5.72, 3.01, 1.35], "La17": [10.67, 2.69, 1.36], "La18": [7.89, 11.05, 4.73], "La19": [4.45, -0.28, 7.91], "La21": [10.44, 10.34, 7.45], "La22": [5.36, 2.66, 4.75], "La23": [7.5, 7.33, 9.45], "La26": [1.79, 9.63, 4.3], "La27": [8.28, 12.65, 1.9], "La28": [4.79, 2.24, 10.52], "La29": [0.82, 7.11, 6.68], "La30": [11.81, 7.04, 11.34], "La31": [8.45, 7.67, 5.94], "La32": [1.11, 3.54, 10.34], "La35": [11.31, 5.49, 4.52], "La36": [4.86, 8.72, 6.46], "La37": [3.26, 6.21, 9.41], "La39": [7.99, 1.25, 7.9], "La40": [2.09, 9.59, 8.75], "O42": [1.41, 4.97, 2.61], "O43": [10.16, 1.31, 3.6], "O44": [7.38, 0.85, 4.61], "O45": [2.93, 6.57, 1.17], "O47": [0.42, 7.68, 4.2], "O48": [9.62, 9.63, 5.38], "O49": [9.9, 9.08, 0.14], "O50": [1.59, 5.25, 5.44], "O51": [6.58, 0.84, 0.83], "O52": [2.27, 8.07, 10.53], "O53": [3.0, 7.7, 7.62], "O54": [6.58, 0.79, 9.85], "O55": [10.44, 3.56, 5.98], "O57": [0.84, 1.17, 1.35], "O58": [7.11, 3.06, 6.6], "O59": [11.61, 8.71, 9.61], "O60": [6.45, 7.15, 1.89], "O61": [8.42, 9.12, 7.96], "O62": [3.69, 10.95, 5.67], "O63": [6.28, 3.69, 11.87], "O64": [1.84, 2.15, 4.63], "O65": [11.66, 6.91, 1.46], "O66": [4.1, 1.41, 6.32], "O68": [9.96, 4.21, 3.03], "O69": [8.25, 5.14, 8.85], "O70": [12.52, 11.56, 9.72], "O71": [6.66, 9.13, 4.86], "O72": [3.66, 2.23, 0.19], "O73": [3.81, 10.87, 11.72], "O75": [2.02, 5.42, 11.31], "O76": [0.84, 9.68, 2.08], "O77": [10.24, 12.77, 6.71], "O78": [3.69, 8.11, 4.39], "O79": [7.07, 3.84, 3.29], "O80": [4.97, 10.19, 8.29], "O81": [4.25, 3.99, 2.87], "O83": [7.75, 9.39, 10.85], "O84": [1.0, 11.96, 3.91], "O85": [10.39, 6.4, 6.82], "O86": [9.51, 0.43, 0.67], "O87": [6.73, 10.8, 2.04], "O88": [7.97, 6.43, 11.63], "O89": [9.5, 11.74, 9.45], "O90": [4.8, 8.98, 0.45], "O91": [0.89, 3.99, 0.31], "O92": [3.93, 3.87, 8.86], "O94": [0.53, 11.15, -0.49], "O95": [9.62, 10.9, 2.72], "O96": [9.29, 2.25, 9.62], "O97": [11.87, 1.68, 11.49], "O98": [3.26, 0.72, 9.72], "O99": [1.14, 5.25, 8.33], "O100": [10.88, 4.89, 10.78], "O101": [6.92, -0.77, 7.44], "O102": [5.49, 6.33, 9.99], "O103": [4.46, 4.51, 5.85], "O104": [12.23, 2.48, 8.12], "V105": [1.28, 5.77, 0.82]}}, {"charge": "0", "unpaired_electrons": 2, "carriers": "on or beside the defect", "lowest_of_the_charges_tried_at_fermi_levels": "above 3.52 eV and below 3.88 eV", "formation_energy_in_r2scan_ev": 2.65, "bonds_of_the_added_V": "O at 1.89, O at 1.95, O at 1.96, O at 2.10, O at 2.11 Å", "atoms_with_most_spin": [{"atom": "V105", "spin": 1.82}], "other_minima": [{"uncorrected_energy_over_this_in_hse06_ev": 0.41, "unpaired_electrons": 2, "carriers": "some trapped elsewhere in the film"}], "unpaired_electrons_tried_in_either_method": [0, 2], "starts": {"HSE06": 2, "r²SCAN": 16}, "largest_force_ev_per_angstrom": 0.022, "relaxed_positions_of_atoms_that_moved_over_0.15_angstrom": {"La1": [4.9, 6.7, -0.06], "La2": [3.2, 5.87, 3.79], "La3": [11.3, 0.88, 9.52], "La4": [10.67, 8.74, 2.66], "La5": [2.51, 3.5, 6.79], "La6": [8.56, 4.31, 11.0], "La8": [8.12, 5.55, 2.25], "La9": [11.58, 1.48, 5.91], "La10": [10.74, 10.5, 11.22], "La11": [7.46, 9.1, 0.41], "La13": [6.02, 4.83, 7.57], "La14": [5.35, 11.22, 13.28], "La15": [8.4, 0.89, 11.55], "La16": [5.65, 3.01, 1.34], "La17": [10.63, 2.85, 1.3], "La18": [7.77, 11.07, 4.63], "La19": [4.48, -0.23, 8.04], "La21": [10.41, 10.46, 7.38], "La22": [5.35, 2.63, 4.75], "La23": [7.56, 7.36, 9.4], "La24": [2.36, 2.67, 2.35], "La25": [2.25, 9.43, 0.32], "La27": [8.26, 12.68, 1.85], "La28": [4.66, 2.43, 10.55], "La29": [0.9, 7.08, 6.62], "La30": [11.7, 7.09, 11.4], "La31": [8.49, 7.76, 5.85], "La32": [1.06, 3.7, 10.45], "La35": [11.32, 5.52, 4.47], "La36": [4.86, 8.78, 6.51], "La37": [3.32, 6.18, 9.4], "La38": [11.71, 12.12, 2.24], "La39": [7.97, 1.29, 7.93], "La40": [1.95, 9.54, 8.86], "La41": [5.12, 8.9, 2.84], "O42": [1.44, 4.92, 2.42], "O43": [10.12, 1.3, 3.64], "O44": [7.3, 0.87, 4.54], "O45": [3.17, 7.04, 1.53], "O46": [4.26, 1.12, 3.0], "O47": [0.51, 7.61, 4.15], "O48": [9.55, 9.76, 5.35], "O49": [9.8, 8.99, 0.24], "O50": [1.58, 5.21, 5.39], "O51": [6.48, 0.81, 0.83], "O52": [2.22, 7.9, 10.58], "O53": [3.0, 7.76, 7.67], "O54": [6.49, 0.91, 9.81], "O55": [10.45, 3.6, 5.94], "O57": [0.77, 1.32, 1.31], "O58": [7.13, 3.05, 6.57], "O59": [11.56, 8.78, 9.76], "O60": [6.41, 7.09, 1.87], "O61": [8.47, 9.15, 7.93], "O62": [3.71, 10.96, 5.8], "O63": [6.25, 3.73, 11.89], "O64": [1.89, 2.14, 4.69], "O65": [12.2, 7.6, 1.11], "O66": [4.14, 1.39, 6.37], "O67": [8.38, 3.52, 0.47], "O68": [9.89, 4.24, 3.08], "O69": [8.24, 5.15, 8.8], "O70": [12.47, 11.6, 9.77], "O71": [6.61, 9.12, 4.83], "O72": [3.54, 2.34, 0.24], "O73": [3.68, 10.83, 11.85], "O75": [2.96, 4.93, 11.52], "O76": [0.8, 9.83, 2.18], "O77": [10.27, 12.86, 6.76], "O78": [3.65, 8.11, 4.53], "O79": [7.03, 3.82, 3.27], "O80": [5.06, 10.23, 8.36], "O81": [4.24, 3.98, 2.86], "O82": [9.32, 6.95, 3.69], "O83": [7.92, 9.47, 10.85], "O84": [1.0, 12.01, 4.0], "O85": [10.43, 6.45, 6.76], "O86": [9.44, 0.57, 0.59], "O87": [6.7, 10.8, 2.14], "O88": [7.91, 6.46, 11.6], "O89": [9.46, 11.84, 9.44], "O90": [4.94, 9.1, 0.38], "O91": [-0.01, 4.71, 0.08], "O92": [4.06, 3.91, 8.71], "O93": [6.54, 7.04, 7.07], "O94": [0.39, 11.11, -0.45], "O95": [9.64, 10.95, 2.54], "O96": [9.28, 2.28, 9.68], "O97": [12.08, 1.77, 11.51], "O98": [3.26, 0.77, 9.78], "O99": [1.25, 5.28, 8.33], "O100": [10.77, 5.02, 10.54], "O101": [6.97, -0.74, 7.43], "O102": [5.53, 6.4, 9.89], "O103": [4.48, 4.52, 5.8], "O104": [12.21, 2.51, 8.11], "V105": [1.54, 5.95, 0.77]}}, {"charge": "−1", "unpaired_electrons": 3, "carriers": "on or beside the defect", "lowest_of_the_charges_tried_at_fermi_levels": "above 3.88 eV", "formation_energy_in_r2scan_ev": 5.99, "correction_included_in_hse06_ev": 0.16, "bonds_of_the_added_V": "O at 2.00, O at 2.05, O at 2.20, O at 2.22, O at 2.23 Å", "atoms_with_most_spin": [{"atom": "V105", "spin": 2.58}], "other_minima": [{"uncorrected_energy_over_this_in_hse06_ev": 0.07, "unpaired_electrons": 3, "carriers": "some trapped elsewhere in the film"}], "unpaired_electrons_tried_in_either_method": [1, 3], "starts": {"HSE06": 3, "r²SCAN": 15}, "largest_force_ev_per_angstrom": 0.016, "relaxed_positions_of_atoms_that_moved_over_0.15_angstrom": {"La1": [4.54, 6.29, 0.63], "La2": [3.08, 6.32, 3.94], "La4": [10.59, 8.63, 2.26], "La5": [2.36, 3.5, 6.79], "La7": [2.31, -0.28, 11.72], "La11": [7.31, 8.8, -0.05], "La14": [5.33, 11.62, 13.3], "La20": [3.06, 0.27, 4.69], "La22": [5.13, 3.23, 4.53], "La23": [7.89, 7.11, 8.92], "La24": [2.37, 3.05, 1.96], "La25": [2.47, 9.37, 0.39], "La26": [1.75, 9.63, 4.34], "La27": [8.24, 12.09, 1.83], "La31": [8.56, 7.77, 5.61], "La33": [7.06, 10.7, 9.07], "La34": [8.56, 2.67, 4.45], "La35": [11.44, 5.58, 4.48], "La36": [5.14, 8.26, 6.88], "La37": [3.36, 6.39, 9.89], "La41": [5.35, 9.16, 3.08], "O42": [1.38, 5.25, 2.51], "O44": [7.58, 0.44, 4.46], "O45": [3.6, 7.78, 2.18], "O46": [4.37, 1.52, 3.01], "O48": [9.89, 9.66, 5.58], "O49": [9.62, 9.26, 0.14], "O50": [0.6, 4.93, 6.1], "O52": [1.51, 7.0, 11.95], "O53": [2.95, 7.99, 8.01], "O56": [3.78, 10.93, 2.61], "O58": [6.88, 3.13, 6.08], "O60": [6.65, 7.26, 1.63], "O62": [3.18, 11.65, 6.06], "O64": [1.7, 2.29, 4.66], "O65": [10.54, 6.47, 1.07], "O66": [4.07, 1.82, 6.24], "O68": [10.01, 4.13, 3.21], "O69": [8.08, 4.59, 8.66], "O71": [6.87, 9.41, 4.85], "O73": [3.99, 10.78, 11.77], "O75": [3.26, 4.65, 11.72], "O76": [0.81, 9.53, 2.19], "O77": [10.29, 12.56, 6.79], "O78": [3.9, 8.4, 4.92], "O80": [5.01, 10.41, 8.08], "O81": [4.22, 4.5, 2.48], "O82": [9.58, 6.95, 3.69], "O83": [7.34, 8.92, 10.36], "O85": [10.01, 6.73, 7.34], "O87": [6.48, 10.57, 1.41], "O88": [8.67, 6.37, 11.08], "O90": [4.01, 8.03, -0.7], "O91": [0.67, 3.85, 0.23], "O93": [6.78, 6.66, 6.55], "O95": [9.72, 10.76, 2.8], "O98": [3.32, 0.82, 9.79], "O100": [10.72, 4.45, 10.49], "O102": [5.51, 6.58, 8.86], "O103": [4.02, 4.89, 5.71], "V105": [0.96, 5.88, 0.44]}}]}